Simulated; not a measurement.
{"material": "amorphous SiO₂/largely crystalline HfO₂ with an oxide layer of Rb, at 10.9×10¹⁴ cations/cm²", "family": "thinner and thicker dipole layers between amorphous silica and largely crystalline hafnia", "design": {"dopant": "Rb", "codopant": null, "share": 50, "cations": 12}, "added_cations_1e14_per_cm2": {"Rb": 10.88}, "method": "Learned potentials made this structure. NEP89 quenched the two films, and PET-MAD relaxed them, and then, with every mass set to 25 u, melted the middle of the stack at 5000 K, held it at 3200 K for 4.5 ps, cooled it to 1400 K in 9 ps and then to 100 K, and relaxed it. r²SCAN at 500 eV (PAW, Γ point, dipole correction) then relaxed it for up to 12 steps, towards 0.12 eV/Å. Atoms tagged 0 stayed where the potentials put them, and those tagged 2 moved as one body. The undoped stacks' and crystalline oxides' values were calculated beforehand in the DFT code, with the same PAW files. A threshold shift is the vacuum step of a blank, which is the same stack with a layer of HfO₂, less this stack's. The blank's layer has as many cations as this one. What HSE06 adds to the blank is taken from a blank with eight. No cell was tested for whether bonds still join the silica to the hafnia.", "check_against_measurements": "At this dose the method failed its check. With La, Al and Y, mean shifts from the blank were 0.37 V off, where predicting no shift gives 0.29, though the three came out in the measured order. From the stack with no layer, which wasn't the check's zero, they were 0.20 V off. The measured values were interpolated or scaled from other doses, and the other elements and quantities are unchecked at this one. No measured shift was compared for Rb.", "limits": "There is no silicon channel, gate metal or fixed charge, and the layer was put at the interface by hand. The potentials have no explicit long-range electrostatics. PET-MAD's energies favour large dipoles more than r²SCAN's do, so it probably exaggerates differences between layers. The slab's free faces can set its gap. The melt's height is fixed by an assumed volume for each oxide, which the added thickness mostly repeats.", "note": "This is one small glass. Its step scatters from glass to glass by 0.6 to 1.2 V, depending on the layer, so only the mean of many is a prediction. A state's shares are as the DFT code divides it among the atoms, and another division would give other shares.", "zero_of_the_shifts": "The blank only adds HfO₂ to HfO₂, which should shift nothing, yet its vacuum step lies 0.41 ± 0.05 V from that of the stack with no layer, for an unknown cause. So the zero of these shifts is unsure by about that much, and those from the blank were mostly more negative than the measured ones.", "threshold_shift_of_all_cells_V": {"mean": -2.973, "standard_error": 0.124, "cells": 98, "mean_from_the_stack_with_no_layer": -2.576}, "r2SCAN": {"vacuum_step_hafnia_less_silica_eV": 3.947, "slab_gap_eV": 1.466, "highest_filled_state_shares": {"Si": 0.0, "O": 0.95, "Hf": 0.05, "Rb": 0.0}, "lowest_empty_state_shares": {"Si": 0.31, "O": 0.67, "Hf": 0.0, "Rb": 0.02}, "threshold_shift_V": -4.686, "largest_force_left_eV_per_angstrom": 0.078, "dopants": {"Rb": {"effective_coordination_number": 5.37, "oxygen_bond_angstrom": 2.857, "share_of_its_oxygens_on_Si": 0.57, "share_of_its_oxygens_on_Hf": 0.49}}, "Si_O_Si_bridges": 44, "oxygens_on_one_Si": 8, "O_O_bonds": 0}, "structure_from_the_learned_potentials": {"cell_angstrom": [10.5, 10.5, 32.0], "elements": "Si O O Si Si Si Si O O Si Si O Si O O O O O O Si O O Si O O O O Si O Si O Si O O O O O O Si O O O Si O Si O Si Si O Si O Si Si O O Si O O O O O O O Si O Si O O O O O O O O O O Hf O O O O O O Hf Hf O Hf Hf Hf Hf O Hf O O Hf Hf Hf O O O O O O Hf Hf O O O O O O O Hf O O Hf O O O O O Hf O Hf O O O O O O O Hf O Hf O Hf Hf O O O Hf O Hf Hf Rb Rb Rb Rb O O Rb Rb Rb Rb O O Rb Rb O Rb O Rb", "tags": "111001111100101010001101100110101000101010111000011100101001101101110101111211211211111112111211211121221121112122111221211122121221121121112211111111111111111111", "positions_angstrom": [[10.062, 3.264, 14.409], [4.118, 4.518, 10.796], [1.265, 8.204, 11.176], [3.596, 3.694, 6.723], [5.059, 10.08, 8.543], [8.777, 4.282, 11.894], [0.178, 0.16, 13.974], [7.13, 8.2, 12.091], [10.186, 1.711, 13.92], [3.365, 0.51, 14.052], [6.963, 6.134, 8.31], [6.933, 4.547, 8.601], [0.592, 9.722, 11.084], [4.485, 0.013, 5.333], [5.866, 5.881, 12.068], [4.47, 0.942, 7.847], [3.272, 2.101, 14.331], [0.477, 1.61, 7.99], [4.698, 9.013, 7.395], [1.615, 8.083, 7.182], [3.436, 6.695, 12.328], [10.227, 5.842, 9.429], [4.222, 6.594, 6.676], [10.198, 3.903, 11.228], [7.74, 3.439, 10.977], [10.227, 4.294, 7.332], [6.672, 10.283, 8.71], [3.418, 0.537, 10.962], [4.122, 4.448, 13.53], [5.058, 1.201, 6.33], [8.809, 3.858, 13.434], [3.952, 9.093, 5.932], [10.079, 10.212, 9.845], [4.401, 7.62, 5.395], [2.312, 8.982, 5.973], [0.42, 6.954, 7.11], [1.799, 10.496, 14.04], [8.428, 6.353, 7.608], [4.252, 3.247, 9.795], [5.656, 6.439, 7.418], [10.278, 10.039, 12.445], [4.059, 3.789, 8.271], [4.488, 3.17, 14.604], [3.372, 2.033, 10.363], [7.15, 3.232, 9.498], [4.502, 2.638, 5.879], [7.608, 0.792, 7.811], [0.862, 3.185, 7.807], [8.03, 2.126, 8.682], [7.084, 6.793, 11.417], [9.908, 9.882, 15.109], [0.624, 4.773, 10.266], [9.959, 5.845, 7.849], [2.048, 3.235, 6.707], [1.116, 6.953, 13.517], [10.395, 0.1, 8.244], [6.856, 6.882, 9.752], [1.39, 3.783, 9.234], [3.802, 5.15, 6.075], [4.358, 10.018, 10.0], [1.886, 0.127, 10.828], [8.996, 0.065, 7.382], [4.338, 3.792, 16.08], [4.358, 5.3, 12.219], [0.916, 9.347, 7.983], [1.793, 6.932, 12.101], [5.726, 2.563, 9.815], [3.949, 0.339, 12.46], [6.688, 1.162, 6.495], [1.62, 5.646, 11.129], [2.917, 7.122, 7.591], [8.414, 5.861, 11.735], [3.561, 9.972, 22.52], [7.69, 4.564, 20.149], [10.278, 9.481, 21.777], [6.788, 0.302, 26.667], [6.96, 6.302, 18.74], [6.687, 7.891, 22.517], [8.718, 6.078, 25.027], [9.976, 3.225, 18.803], [3.227, 6.411, 15.772], [9.982, 4.038, 24.286], [4.008, 2.218, 22.528], [7.013, 5.655, 21.945], [10.207, 4.801, 17.568], [6.465, 7.526, 17.326], [4.175, 0.912, 20.967], [4.834, 4.237, 20.302], [0.237, 2.35, 23.178], [5.316, 5.878, 25.537], [9.211, 7.704, 22.953], [5.586, 2.505, 23.824], [5.396, 9.907, 20.696], [3.629, 9.47, 25.495], [4.789, 8.272, 21.88], [10.395, 5.941, 23.644], [7.655, 7.656, 24.321], [1.052, 3.909, 22.054], [9.105, 5.542, 21.961], [6.017, 3.893, 22.079], [6.701, 4.88, 26.511], [0.062, 6.424, 16.152], [0.421, 7.579, 24.791], [5.548, 9.921, 25.477], [2.185, 6.155, 20.252], [3.948, 7.482, 23.468], [7.462, 2.745, 24.577], [6.523, 5.848, 23.892], [8.147, 7.497, 19.887], [0.989, 6.839, 21.875], [2.04, 2.541, 24.412], [2.886, 6.793, 18.466], [2.793, 0.613, 24.24], [6.114, 7.949, 25.647], [1.678, 4.489, 16.866], [9.857, 7.56, 20.909], [0.206, 5.685, 19.554], [6.434, 0.334, 23.86], [4.674, 4.165, 24.514], [3.466, 5.102, 21.609], [3.562, 6.61, 26.039], [2.811, 4.154, 23.296], [5.629, 6.356, 20.613], [1.73, 9.564, 21.1], [8.597, 9.336, 24.938], [9.941, 0.87, 24.382], [3.105, 7.999, 20.769], [8.953, 2.465, 26.616], [0.652, 8.535, 19.66], [1.889, 5.704, 24.004], [4.509, 1.356, 25.063], [1.526, 5.65, 15.136], [8.349, 5.443, 17.605], [8.231, 0.994, 25.498], [5.029, 2.294, 19.824], [10.234, 9.342, 23.831], [8.355, 4.121, 25.712], [9.352, 2.397, 21.716], [1.451, 0.816, 22.464], [5.415, 4.909, 18.404], [2.512, 7.737, 24.795], [1.507, 9.668, 24.543], [9.633, 4.003, 20.626], [3.562, 5.205, 17.451], [1.753, 8.715, 16.694], [7.466, 0.357, 11.528], [7.828, 0.174, 21.436], [9.076, 7.56, 14.039], [2.628, 0.331, 19.874], [0.886, 4.083, 14.045], [7.228, 2.685, 18.091], [5.158, 7.774, 14.526], [9.092, 8.58, 17.494], [4.521, 9.064, 18.251], [4.234, 10.18, 15.071], [9.59, 3.477, 15.931], [7.051, 0.434, 15.094], [1.974, 2.001, 17.837], [5.93, 2.604, 14.295], [7.022, 4.922, 15.335], [3.01, 4.356, 19.292], [4.114, 7.329, 9.894]]}, "structure_after_r2SCAN": {"cell_angstrom": [10.5, 10.5, 32.0], "elements": "Si O O Si Si Si Si O O Si Si O Si O O O O O O Si O O Si O O O O Si O Si O Si O O O O O O Si O O O Si O Si O Si Si O Si O Si Si O O Si O O O O O O O Si O Si O O O O O O O O O O Hf O O O O O O Hf Hf O Hf Hf Hf Hf O Hf O O Hf Hf Hf O O O O O O Hf Hf O O O O O O O Hf O O Hf O O O O O Hf O Hf O O O O O O O Hf O Hf O Hf Hf O O O Hf O Hf Hf Rb Rb Rb Rb O O Rb Rb Rb Rb O O Rb Rb O Rb O Rb", "tags": "111001111100101010001101100110101000101010111000011100101001101101110101111211211211111112111211211121221121112122111221211122121221121121112211111111111111111111", "positions_angstrom": [[10.103, 3.312, 14.335], [4.176, 4.581, 10.731], [1.329, 8.247, 11.12], [3.596, 3.694, 6.723], [5.059, 10.08, 8.543], [8.781, 4.337, 11.877], [0.096, 0.212, 13.914], [7.155, 8.273, 12.046], [10.204, 1.781, 13.764], [3.286, 0.48, 14.034], [6.963, 6.134, 8.31], [6.933, 4.547, 8.601], [0.582, 9.738, 11.049], [4.485, 0.013, 5.333], [5.894, 5.942, 12.035], [4.47, 0.942, 7.847], [3.254, 2.082, 14.244], [0.477, 1.61, 7.99], [4.698, 9.013, 7.395], [1.615, 8.083, 7.182], [3.452, 6.689, 12.309], [10.244, 5.854, 9.416], [4.222, 6.594, 6.676], [10.195, 3.938, 11.205], [7.738, 3.48, 10.97], [10.227, 4.294, 7.332], [6.672, 10.283, 8.71], [3.369, 0.543, 10.944], [4.221, 4.363, 13.421], [5.058, 1.201, 6.33], [8.796, 3.913, 13.407], [3.952, 9.093, 5.932], [10.06, 10.195, 9.812], [4.401, 7.62, 5.395], [2.312, 8.982, 5.973], [0.42, 6.954, 7.11], [1.714, 10.504, 14.051], [8.428, 6.353, 7.608], [4.273, 3.263, 9.803], [5.656, 6.439, 7.418], [10.271, 10.048, 12.395], [4.059, 3.789, 8.271], [4.552, 3.064, 14.48], [3.395, 2.065, 10.4], [7.159, 3.233, 9.501], [4.502, 2.638, 5.879], [7.608, 0.792, 7.811], [0.862, 3.185, 7.807], [8.03, 2.126, 8.682], [7.113, 6.861, 11.397], [9.732, 9.993, 15.018], [0.642, 4.793, 10.265], [9.959, 5.845, 7.849], [2.048, 3.235, 6.707], [1.104, 7.003, 13.462], [10.395, 0.1, 8.244], [6.853, 6.911, 9.726], [1.39, 3.783, 9.234], [3.802, 5.15, 6.075], [4.316, 10.034, 9.973], [1.833, 0.192, 10.717], [8.996, 0.065, 7.382], [4.511, 3.683, 15.958], [4.404, 5.32, 12.193], [0.916, 9.347, 7.983], [1.81, 6.964, 12.072], [5.735, 2.559, 9.796], [3.85, 0.254, 12.438], [6.688, 1.162, 6.495], [1.659, 5.692, 11.066], [2.917, 7.122, 7.591], [8.436, 5.913, 11.677], [3.714, 10.064, 22.347], [7.878, 4.706, 20.01], [10.458, 9.594, 21.647], [6.95, 0.416, 26.525], [7.139, 6.395, 18.606], [6.843, 7.986, 22.35], [8.88, 6.192, 24.885], [10.152, 3.312, 18.733], [3.387, 6.326, 15.576], [10.144, 4.152, 24.143], [4.171, 2.328, 22.396], [7.191, 5.79, 21.799], [10.37, 4.906, 17.546], [6.693, 7.662, 17.174], [4.344, 1.022, 20.835], [5.014, 4.334, 20.187], [0.397, 2.463, 23.07], [5.478, 5.993, 25.394], [9.372, 7.821, 22.817], [5.754, 2.616, 23.696], [5.569, 10.021, 20.544], [3.791, 9.584, 25.353], [4.954, 8.378, 21.734], [10.55, 6.055, 23.533], [7.817, 7.771, 24.178], [1.187, 4.019, 21.886], [9.286, 5.665, 21.833], [6.172, 4.026, 21.925], [6.863, 4.994, 26.368], [0.246, 6.515, 16.112], [0.583, 7.693, 24.648], [5.71, 10.035, 25.334], [2.368, 6.25, 20.125], [4.107, 7.59, 23.307], [7.624, 2.859, 24.435], [6.709, 5.955, 23.741], [8.328, 7.581, 19.748], [1.175, 6.954, 21.714], [2.202, 2.656, 24.269], [3.048, 6.802, 18.273], [2.955, 0.727, 24.097], [6.276, 8.063, 25.505], [1.79, 4.469, 16.719], [10.027, 7.676, 20.8], [0.387, 5.792, 19.402], [6.596, 0.448, 23.717], [4.836, 4.279, 24.371], [3.62, 5.191, 21.461], [3.724, 6.724, 25.896], [2.995, 4.267, 23.188], [5.796, 6.445, 20.429], [1.908, 9.67, 20.994], [8.759, 9.45, 24.796], [10.103, 0.984, 24.24], [3.292, 8.081, 20.58], [9.115, 2.58, 26.474], [0.819, 8.648, 19.523], [2.051, 5.818, 23.862], [4.671, 1.47, 24.921], [1.623, 5.652, 15.064], [8.506, 5.506, 17.458], [8.393, 1.108, 25.355], [5.219, 2.392, 19.692], [10.394, 9.456, 23.712], [8.517, 4.235, 25.57], [9.485, 2.502, 21.614], [1.631, 0.951, 22.307], [5.587, 4.986, 18.23], [2.674, 7.851, 24.652], [1.669, 9.782, 24.401], [9.856, 4.108, 20.577], [3.708, 5.171, 17.34], [1.893, 8.729, 16.627], [7.188, 0.637, 12.126], [7.996, 0.248, 21.348], [9.04, 7.526, 14.188], [2.816, 0.403, 19.732], [0.887, 4.158, 13.89], [7.508, 2.748, 18.182], [5.308, 7.806, 14.571], [9.284, 8.765, 17.495], [4.624, 9.052, 18.21], [4.151, 10.15, 15.056], [9.687, 3.496, 15.861], [6.82, 0.415, 15.647], [1.962, 1.997, 17.77], [5.921, 2.374, 14.065], [7.042, 4.811, 15.37], [3.164, 4.39, 19.15], [4.127, 7.36, 9.907]]}, "run_times": ["melt and quench of 2 cells with the learned potential PET-MAD, 64 runs (162 atoms): 3,650 to 7,437 s each on 4 vCPUs (AMD EPYC).", "r²SCAN relaxation, 106 runs (162 atoms): 187 to 972 s each on 16 vCPUs (AMD EPYC, Intel Xeon).", "HSE06 single point, 4 runs (162 atoms): 448 to 1,031 s each on 16 vCPUs (AMD EPYC, Intel Xeon).", "r²SCAN relaxation (162 atoms): 435 s on 16 vCPUs (AMD EPYC)."]}